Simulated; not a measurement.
{"series": "The Si adatom on Hf2Si (CuAl2 type)", "what_changes": "the face", "about": "These values are gathered from the members' own records, and the series may have further members that aren't given here. A pair of members is compared in the methods that have both. The methods disagree on it if two put it in opposite orders, each by more than any stated margin, and it's otherwise too close to tell if one is within that margin. Signs are counted likewise. A percentage is null where the mean size is within the margin. Agreement between methods doesn't show that they're right.", "quantities": [{"quantity": "its migration barrier in the easiest direction, in eV", "methods_and_checks": ["Plane-wave DFT, on the structures of each member's meta-GGA, which began from a learned potential's search. PBEsol and RPBE are single points. A migration barrier is the highest saddle of the lowest route found on which the defect advances without end, over the lowest form that has the same atoms, which needn't lie on that route. The faces are bare and relaxed, and are ideal cuts unless a note says otherwise. A plane's energy here is the mean of an ideal cut's two sides, so a single face of another plane can be lower. This method missed its lab check. The main method differed from 11 measured barriers of a metal's own adatom, on faces of Al, Cu, Ir, Rh and W, by 22% on average (9 too high), and gave no value for 1 more. Our limit for passing is 20%. Vacancies, formation energies and compounds' faces are unchecked."], "members": [{"member": "(101)", "note": "Its cell has 60 sites. Some of its structures, but not all, have moments on the slab's held underside, and their magnetism lowers them by up to 0.02 eV in r²SCAN. So that much of its energies' differences may not be the defect's own. In r²SCAN the Si adatom on (101) forms for under 0.15 eV, so in equilibrium this face wouldn't stay as it was cut.", "r²SCAN": 2.62, "PBEsol": 2.48, "RPBE": 2.33}, {"member": "(110)"}, {"member": "(211)"}]}]}